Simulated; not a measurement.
{"material": "amorphous Ti₀.₈Sc₀.₂O₁.₆₃N₀.₁₈ on Si₃Ge", "family": "amorphous insulators on silicon, germanium and other cubic channels", "design": {"channel": "Si3Ge", "host": "Ti", "guest": "Sc", "share": 0.2, "nitrogen": 0.1}, "what": "one cell of amorphous Ti₀.₈Sc₀.₂O₁.₆₃N₀.₁₈", "formula": "Sc8Ti32N8O64", "method": "Quenched from the melt with the learned potential PET-MAD, which also gave the vibrations, and relaxed with its cell in r²SCAN (our DFT code). The gap with vibrations is from one snapshot, so its difference from the gap at rest is noisy. A gap is at Γ. It passes over one filled level for every 20 anions, and up to as many empty ones that are spread over fewer than ten atoms. Our DFT code is version 0.2.0, and VASP is version 6.6.1, in our patched build r10. PET-MAD gives forces in two ways, as the gradient of its energy and by a quicker direct prediction, which needn't agree with it. This cell was quenched with the gradient, and the glasses in the method's own check against measurements with the direct forces. The optical permittivity is from r²SCAN in VASP.", "check_against_measurements": {"summary": "This method failed its check, against internal photoemission from one group on 12 channels and photoemission from seven groups on silicon. Between channels, a change in the insulator's conduction edge over the channel's valence edge was 0.68 eV off (root mean square), where 0.5 was allowed and predicting no change gives 0.70. A change of insulator was 0.69 eV off for electrons, against 0.64, and 0.87 for holes, against 0.92. Without silica, both were about twice as far off as predicting no change. Against internal photoemission, the conduction edges of insulators other than silica lay 0.5 eV too low on silicon, on average, and 0.5 eV too high on germanium. Barriers for holes were 0.7 eV too high on average, and Al₂O₃'s and HfO₂'s on silicon 0.9 to 2.3 eV too high. Nine of the alloy channels weren't compared, SiGe among them. The channel's gap, which the barrier for electrons subtracts, is unchecked, as are the density, the permittivity and the bonds.", "properties": {}}, "caveats": ["By our own rule, a cell is partly crystallised if its cations' strongest Bragg peak is over half a perfect crystal's. Glassy ones have 0.15 to 0.4 of it, and some lie between.", "The hybrid's gaps of these glasses can miss those of real films by about 2 eV either way. Silica's is 9.9 eV against a measured 8.9 (Afanas'ev and Stesmans, 2000)."], "quench_ps": 14.7, "partly_crystallised": false, "density_g_cm3": 3.411, "optical_permittivity_zz": 4.862, "gap_ev": {"r2scan": 3.005, "hse06": 4.084, "dielectric_dependent_pbe0": 4.448, "dielectric_dependent_pbe0_with_vibrations": 4.167}, "cations": {"Sc": {"anions_around": 6.375, "median_bond_angstrom": 2.132}, "Ti": {"anions_around": 5.156, "median_bond_angstrom": 1.911}}, "largest_force_left_ev_angstrom": 0.034, "structure_from_learned_potential": {"lattice_angstrom": [[11.389, 0.0, 0.0], [0.0, 11.389, 0.0], [0.0, 0.0, 11.389]], "sites_fractional": [["O", 0.7446, 0.7336, 0.2458], ["O", 0.9925, 0.3871, 0.4107], ["O", 0.5163, 0.7766, 0.2274], ["Ti", 0.697, 0.5742, 0.5331], ["O", 0.2721, 0.5365, 0.0048], ["Ti", 0.9814, 0.1289, 0.9798], ["Ti", 0.3814, 0.3745, 0.2833], ["O", 0.449, 0.3802, 0.106], ["Ti", 0.6497, 0.1789, 0.7762], ["O", 0.1631, 0.1354, 0.0132], ["O", 0.3323, 0.6685, 0.8084], ["O", 0.2733, 0.2636, 0.2514], ["N", 0.3472, 0.9147, 0.7774], ["O", 0.5173, 0.2893, 0.3111], ["O", 0.3379, 0.6207, 0.482], ["Ti", 0.8805, 0.079, 0.6809], ["Ti", 0.3338, 0.5018, 0.847], ["Ti", 0.6104, 0.7835, 0.0903], ["O", 0.638, 0.1449, 0.4196], ["Ti", 0.8427, 0.4424, 0.3581], ["O", 0.0785, 0.6285, 0.13], ["Sc", 0.4754, 0.9604, 0.9074], ["Ti", 0.5104, 0.6951, 0.836], ["Ti", 0.8363, 0.6299, 0.8388], ["O", 0.4004, 0.8603, 0.4376], ["O", 0.404, 0.1331, 0.9462], ["O", 0.9439, 0.0409, 0.841], ["O", 0.3658, 0.1097, 0.4569], ["Ti", 0.6621, 0.8425, 0.6569], ["O", 0.2434, 0.137, 0.7393], ["N", 0.5996, 0.3098, 0.869], ["O", 0.191, 0.307, 0.5447], ["Sc", 0.0232, 0.0189, 0.4517], ["O", 0.883, 0.9556, 0.355], ["N", 0.5316, 0.9444, 0.0822], ["O", 0.1236, 0.6936, 0.3625], ["Ti", 0.9887, 0.5084, 0.5954], ["O", 0.5095, 0.7558, 0.6598], ["Sc", 0.4897, 0.221, 0.4924], ["N", 0.8472, 0.5285, 0.5124], ["O", 0.3398, 0.001, 0.2346], ["Sc", 0.1712, 0.1001, 0.2025], ["N", 0.4893, 0.5201, 0.8785], ["O", 0.6776, 0.5109, 0.3712], ["O", 0.6111, 0.8501, 0.8232], ["Ti", 0.3884, 0.8739, 0.1532], ["Ti", 0.9926, 0.7995, 0.7144], ["Ti", 0.1183, 0.2442, 0.6707], ["Sc", 0.4466, 0.5601, 0.0764], ["N", 0.1306, 0.8557, 0.7876], ["O", 0.0923, 0.2553, 0.8392], ["O", 0.0898, 0.3782, 0.166], ["Ti", 0.2538, 0.1925, 0.8963], ["O", 0.7508, 0.9845, 0.7119], ["Ti", 0.1109, 0.3315, 0.3195], ["Ti", 0.6555, 0.0522, 0.0751], ["O", 0.6117, 0.6026, 0.1236], ["O", 0.3989, 0.546, 0.2505], ["O", 0.2243, 0.4609, 0.3516], ["O", 0.8836, 0.5265, 0.2402], ["O", 0.9802, 0.8241, 0.1669], ["O", 0.5942, 0.1983, 0.1028], ["O", 0.6256, 0.477, 0.6449], ["O", 0.1327, 0.5413, 0.5522], ["Ti", 0.2656, 0.6189, 0.3356], ["Sc", 0.7858, 0.9416, 0.8877], ["O", 0.7135, 0.0516, 0.2357], ["O", 0.9621, 0.9034, 0.6042], ["O", 0.8142, 0.4588, 0.8172], ["O", 0.0401, 0.478, 0.921], ["O", 0.312, 0.4498, 0.6949], ["Ti", 0.4832, 0.2784, 0.9857], ["O", 0.3277, 0.3336, 0.9069], ["Sc", 0.8749, 0.9628, 0.1774], ["O", 0.2803, 0.7512, 0.2178], ["Ti", 0.2674, 0.8091, 0.8696], ["O", 0.8063, 0.2104, 0.7361], ["O", 0.3007, 0.8884, 0.0131], ["Ti", 0.2725, 0.4486, 0.5426], ["O", 0.8725, 0.7987, 0.8231], ["O", 0.7416, 0.713, 0.6245], ["O", 0.6725, 0.6284, 0.8372], ["O", 0.0813, 0.1732, 0.3424], ["Ti", 0.4494, 0.7345, 0.514], ["O", 0.3997, 0.3789, 0.4619], ["N", 0.1422, 0.9483, 0.3186], ["Ti", 0.6396, 0.4617, 0.803], ["O", 0.1988, 0.9574, 0.5416], ["Ti", 0.1206, 0.4993, 0.0618], ["O", 0.9997, 0.3694, 0.6824], ["O", 0.5808, 0.6827, 0.4462], ["O", 0.7479, 0.8658, 0.0525], ["O", 0.5528, 0.18, 0.657], ["O", 0.8598, 0.6299, 0.9866], ["Ti", 0.6534, 0.2158, 0.2703], ["Ti", 0.7445, 0.0167, 0.4234], ["Ti", 0.2994, 0.9793, 0.4077], ["Ti", 0.9547, 0.3666, 0.8523], ["O", 0.6593, 0.9155, 0.5112], ["Sc", 0.8936, 0.6706, 0.1499], ["O", 0.9133, 0.2714, 0.9737], ["O", 0.7767, 0.3039, 0.2914], ["O", 0.8471, 0.0943, 0.5189], ["O", 0.9689, 0.6306, 0.7109], ["O", 0.8219, 0.0622, 0.0237], ["Ti", 0.1216, 0.8024, 0.2481], ["Ti", 0.625, 0.6424, 0.283], ["O", 0.6298, 0.0639, 0.9], ["N", 0.4807, 0.741, 0.9859], ["Ti", 0.216, 0.975, 0.6995], ["O", 0.0054, 0.0708, 0.1331], ["O", 0.0407, 0.1188, 0.6212]]}, "structure_after_r2scan": {"lattice_angstrom": [[11.247, -0.198, -0.057], [-0.198, 11.559, 0.32], [-0.057, 0.32, 11.348]], "sites_fractional": [["O", 0.7613, 0.7491, 0.2593], ["O", 0.9765, 0.3751, 0.3993], ["O", 0.5204, 0.7766, 0.2224], ["Ti", 0.7052, 0.5787, 0.5342], ["O", 0.2679, 0.5329, 0.0027], ["Ti", 0.9842, 0.1233, 0.9808], ["Ti", 0.376, 0.3769, 0.2848], ["O", 0.4516, 0.3843, 0.1066], ["Ti", 0.6509, 0.1946, 0.7778], ["O", 0.1651, 0.1254, 0.0215], ["O", 0.3246, 0.6671, 0.802], ["O", 0.2692, 0.2656, 0.2532], ["N", 0.3571, 0.9143, 0.7719], ["O", 0.514, 0.2942, 0.3127], ["O", 0.3404, 0.6132, 0.4754], ["Ti", 0.8815, 0.0805, 0.6858], ["Ti", 0.3202, 0.5032, 0.8447], ["Ti", 0.6066, 0.7762, 0.0731], ["O", 0.6378, 0.1481, 0.421], ["Ti", 0.8364, 0.4509, 0.3546], ["O", 0.0765, 0.6282, 0.1194], ["Sc", 0.4775, 0.9728, 0.9016], ["Ti", 0.5077, 0.6913, 0.8307], ["Ti", 0.8393, 0.6257, 0.8357], ["O", 0.3997, 0.8547, 0.4379], ["O", 0.4071, 0.1378, 0.9452], ["O", 0.9401, 0.0355, 0.8486], ["O", 0.3696, 0.1081, 0.4535], ["Ti", 0.6695, 0.8384, 0.6574], ["O", 0.2477, 0.1418, 0.7428], ["N", 0.5995, 0.3166, 0.8701], ["O", 0.1793, 0.3059, 0.5333], ["Sc", 0.0247, 0.0205, 0.4579], ["O", 0.8811, 0.9593, 0.3628], ["N", 0.5496, 0.942, 0.0728], ["O", 0.122, 0.6902, 0.36], ["Ti", 0.99, 0.5166, 0.6102], ["O", 0.5123, 0.749, 0.6595], ["Sc", 0.4911, 0.2238, 0.4915], ["N", 0.8544, 0.5267, 0.5149], ["O", 0.3478, 0.0011, 0.2329], ["Sc", 0.1663, 0.1056, 0.2093], ["N", 0.4807, 0.5196, 0.8716], ["O", 0.6772, 0.5215, 0.3774], ["O", 0.613, 0.8486, 0.823], ["Ti", 0.3962, 0.8811, 0.1548], ["Ti", 0.9988, 0.8035, 0.7209], ["Ti", 0.1205, 0.2455, 0.6732], ["Sc", 0.4462, 0.5578, 0.0738], ["N", 0.1385, 0.8621, 0.7968], ["O", 0.0833, 0.2391, 0.8449], ["O", 0.0821, 0.3783, 0.1692], ["Ti", 0.2532, 0.1904, 0.901], ["O", 0.7594, 0.9749, 0.71], ["Ti", 0.1016, 0.3281, 0.3266], ["Ti", 0.6572, 0.0666, 0.0751], ["O", 0.6162, 0.6124, 0.1296], ["O", 0.3861, 0.5465, 0.2408], ["O", 0.2174, 0.4594, 0.3524], ["O", 0.8788, 0.543, 0.239], ["O", 0.9871, 0.8283, 0.1644], ["O", 0.5896, 0.2058, 0.1021], ["O", 0.6205, 0.4822, 0.6432], ["O", 0.1294, 0.537, 0.5464], ["Ti", 0.2604, 0.6163, 0.3295], ["Sc", 0.7807, 0.9274, 0.8908], ["O", 0.7119, 0.0599, 0.2373], ["O", 0.968, 0.9073, 0.6086], ["O", 0.8147, 0.4598, 0.8064], ["O", 0.0437, 0.4594, 0.9149], ["O", 0.2902, 0.4369, 0.6988], ["Ti", 0.4803, 0.2871, 0.9871], ["O", 0.3203, 0.3329, 0.9162], ["Sc", 0.8697, 0.9507, 0.1889], ["O", 0.2802, 0.7607, 0.2174], ["Ti", 0.2782, 0.8086, 0.8722], ["O", 0.8112, 0.2105, 0.7359], ["O", 0.3176, 0.8966, 0.0074], ["Ti", 0.268, 0.4448, 0.5398], ["O", 0.8748, 0.7948, 0.8235], ["O", 0.7489, 0.7115, 0.6271], ["O", 0.6718, 0.6264, 0.8437], ["O", 0.0762, 0.1681, 0.3486], ["Ti", 0.4517, 0.7286, 0.5125], ["O", 0.3959, 0.3768, 0.4633], ["N", 0.1453, 0.9505, 0.325], ["Ti", 0.6347, 0.4676, 0.8014], ["O", 0.2029, 0.9591, 0.5462], ["Ti", 0.1114, 0.4987, 0.0603], ["O", 0.005, 0.3685, 0.6857], ["O", 0.5867, 0.6905, 0.4476], ["O", 0.7643, 0.8116, 0.0377], ["O", 0.5523, 0.1862, 0.6583], ["O", 0.8787, 0.606, 0.9793], ["Ti", 0.6468, 0.2216, 0.2688], ["Ti", 0.7442, 0.0239, 0.4247], ["Ti", 0.3042, 0.9771, 0.4095], ["Ti", 0.9483, 0.3556, 0.85], ["O", 0.6576, 0.9163, 0.5129], ["Sc", 0.8897, 0.6815, 0.1318], ["O", 0.9009, 0.2543, 0.9721], ["O", 0.7643, 0.3207, 0.281], ["O", 0.849, 0.0961, 0.5209], ["O", 0.9794, 0.6378, 0.7167], ["O", 0.812, 0.0345, 0.0306], ["Ti", 0.1248, 0.81, 0.2528], ["Ti", 0.6356, 0.6606, 0.2863], ["O", 0.6351, 0.0721, 0.892], ["N", 0.4715, 0.7347, 0.9786], ["Ti", 0.2232, 0.9813, 0.7019], ["O", 0.9963, 0.0727, 0.1408], ["O", 0.0439, 0.1203, 0.6266]]}, "run_times": ["r²SCAN and HSE06 on the channel's crystal in our DFT code (8 atoms): 120 s on 16 vCPUs (Intel Xeon).", "melt and quench of the insulator on the channel with PET-MAD, 10 runs (227 atoms): 478 to 1,334 s each on 16 vCPUs (AMD EPYC, Intel Xeon).", "r²SCAN relaxation of the stack in our DFT code, 10 runs (227 atoms): 184 to 626 s each on 16 vCPUs (AMD EPYC, Intel Xeon).", "melt, quench and vibrations of the glass with PET-MAD, on its energy's gradient, 6 runs (112 atoms): 3,132 to 5,152 s each on 4 vCPUs (AMD EPYC).", "r²SCAN relaxation of the glass in our DFT code, 6 runs (112 atoms): 120 to 508 s each on 16 vCPUs (AMD EPYC).", "levels of the glass in our DFT code, once with HSE06 and twice with dielectric-dependent PBE0, 6 runs (112 atoms): 300 to 1,060 s each on 16 vCPUs (AMD EPYC, Intel Xeon)."]}